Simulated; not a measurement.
{"formula": "W3Mo", "space_group": "Fm-3m", "property": "shifts of the vibrations at Γ with pressure", "method": {"name": "harmonic modes at Γ, from force constants by perturbation theory in r²SCAN, in cells with 2% less and more volume, with the shape and atoms relaxed", "program": "The DFT code, with our own scripts for the modes and their slopes", "known_error": "In our only test on a metal, Sb, the slope was nearly twice the measured one, while in 14 insulators without moments, half of 62 measured slopes, all under 10 cm⁻¹ per GPa, were met within 0.4."}, "notes": ["A Grüneisen parameter is −d ln ν/d ln V, and a slope is that times the frequency over the bulk modulus, both at zero pressure and 0 K.", "In our tests, two codes' Grüneisen parameters differed by up to 0.15 for lines above 170 cm⁻¹, and mostly by up to 0.4 for those from 90 to 150, and none under 90 was compared.", "The k-points can move a metal's low modes far: in our tests a denser mesh raised one by half in one metal, and made a large imaginary one real in another.", "The values leave out spin–orbit coupling."], "caution": "Some of these results are doubtful; see the notes after them.", "structure": {"cell": {"a": 6.329}, "sites": [["W", "4a", 0, 0, 0], ["W", "8c", 0.25, 0.25, 0.25], ["Mo", "4b", 0.5, 0.5, 0.5]], "relaxed_in": "r²SCAN", "starting_structure": "a calculated one from the Open Quantum Materials Database"}, "values": {"highest_mode_slope_cm-1_per_GPa": 1.2, "highest_mode_gruneisen_parameter": 1.68, "least_gruneisen_parameter_of_modes_from_50_cm-1": 1.68, "modes": [{"frequency_cm-1": 177, "symmetry": "T2g", "allowed_in": "Raman", "gruneisen_parameter": 1.72, "slope_cm-1_per_GPa": 1.0, "kinetic_energy_and_motion": "W 100%"}, {"frequency_cm-1": 180, "symmetry": "T1u", "allowed_in": "infrared", "gruneisen_parameter": 2.17, "slope_cm-1_per_GPa": 1.3, "kinetic_energy_and_motion": "W 98%"}, {"frequency_cm-1": 224, "symmetry": "T1u", "allowed_in": "infrared", "gruneisen_parameter": 1.68, "slope_cm-1_per_GPa": 1.2, "kinetic_energy_and_motion": "Mo 83%, W 17%"}], "bulk_modulus_GPa": 308}, "ground_state": {"method": "r²SCAN", "program": "dft", "energy_above_hull_meV_per_atom": 2, "magnetic_order": "none"}, "notes_on_the_results": {"notes": ["If it's really a metal, free electrons largely hide the infrared lines.", "A separate calculation of its harmonic spectrum, by frozen waves, found no imaginary mode at its own wavevectors."]}, "run_times": {"this_property": ["r²SCAN relaxation in a fixed cell, 3 runs (4 atoms, 15×15×15 k-mesh, 1 step): 8 to 9 s each on 4 vCPUs (AMD EPYC), summing to 25 s.", "r²SCAN DFPT Γ-point phonons with their ground state, 3 runs (4 atoms, 15×15×15 k-mesh): 1.7 to 2.0 min each on 16 vCPUs (AMD EPYC), summing to 5.6 min.", "Together these used 91 vCPU-minutes."]}}